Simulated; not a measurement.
{"material": "NiAl(110) on Hf-ended HfB₂(0001) (aluminium diboride structure)", "family": "metal films on borides", "design": {"metal": "NiAl(110)", "substrate": "HfB2(0001):Hf"}, "interface": "NiAl(110) on Hf-ended HfB₂(0001) (aluminium diboride structure)", "metal_structure": "caesium chloride", "model": "A clean film on a clean face, at 0 K. It is strained to a common cell with at least six of its atoms to a layer, and never to a smaller one or a multiple of that, even where the two lattices match, so it usually meets the face at many different sites. The work of adhesion is the work to part them, or twice the metal's surface energy if that is less. The contact angle follows from it by the Young–Dupré equation.", "method": "r²SCAN+rVV10 with PAW at 450 eV, in the DFT code. The learned potential PET-MAD searched for the face's reconstruction and the film's placing, and DFT relaxed the lowest that it found, with the ceramic's lower half held and the film's outer layers rigid. There is no dipole correction. Each material's crystal and surface energy, and an insulator's band edges, were calculated once beforehand, and aren't among this design's timed runs.", "check_against_measurements": {"summary": "The work of adhesion was compared with published wetting, mostly read at second hand (Samsonov 1973, Passerone 2006 and 2007, and others). Nearly all is of liquid drops, whose works were divided by 0.78, the median ratio of the liquids' measured tensions to the calculated surface energies. On 18 pairs, changes were 1.21 J/m² off, against 1.36 for predicting none. All 18 were calculated to wet fully, though 13 were measured at over 90°, perhaps on oxidised faces. Each value is then twice the metal's surface energy, whatever the substrate. With one disputed pair, Cu on TiB₂, the method is no better than predicting no change. The height is unchecked. Those pairs are all on TiB₂, ZrB₂ and HfB₂, so the other borides are unchecked, as are films of Sb, Bi and compounds.", "properties": {"work of adhesion": {"bar": "missed, with an error in a change of 1.21 J/m² where at most 0.45 was allowed, and 55% of signs right where 80% were needed", "least_change_taken_as_resolved": "1.3 J/m²"}}}, "warnings": ["The film is perfectly ordered, and none of its elements is let gather at a face. Its contact angle is only formal."], "work_of_adhesion_J_per_m2": 4.0, "work_to_part_J_per_m2": 4.21, "work_to_part_before_sides_relax_J_per_m2": 4.43, "work_to_part_by_PET_MAD_J_per_m2": 4.06, "given_back_as_sides_relax_J_per_m2": {"film": 0.2, "ceramic": 0.02}, "contact_angle_degrees": 0, "metal_surface_energy_J_per_m2": 2.0, "ceramic_surface_energy_mean_of_both_faces_J_per_m2": 4.41, "first_layer_above_highest_ceramic_atom_angstrom": 2.36, "first_layer_to_nearest_ceramic_atom": {"Al–Hf": {"least_angstrom": 2.84, "mean_angstrom": 2.87, "film_atoms": 6, "film_atoms_near_the_least": 6, "near_means_within_angstrom": 0.35}, "Al–B": {"least_angstrom": 4.13, "mean_angstrom": 4.16, "film_atoms": 6, "film_atoms_near_the_least": 6, "near_means_within_angstrom": 0.35}, "Ni–Hf": {"least_angstrom": 2.53, "mean_angstrom": 2.59, "film_atoms": 6, "film_atoms_near_the_least": 6, "near_means_within_angstrom": 0.35}, "Ni–B": {"least_angstrom": 4.09, "mean_angstrom": 4.27, "film_atoms": 6, "film_atoms_near_the_least": 4, "near_means_within_angstrom": 0.35}}, "in_the_top_angstrom_of_a_cell_of_the_bare_face": "1 Hf", "area_angstrom2": 68.0, "film_principal_strains": [0.0336, -0.0506], "angle_as_laid_between_film_shortest_in_plane_bond_and_face_shortest_repeat_degrees": 27.0, "k_mesh": [5, 2, 1], "crystals": ["NiAl is indexed in Pm-3m, with a = 2.857 Å, as DFT relaxed it. It started from the Crystallography Open Database's entry 9008802, which PET-MAD relaxed first."], "structure_relaxed_by_PET_MAD": {"cell_angstrom": [[0.0, 5.425, 0.0], [-12.529, 0.0, 0.0], [0.0, 0.0, 28.141]], "elements": ["Hf", "Hf", "Hf", "Hf", "Hf", "Hf", "Hf", "Hf", "B", "B", "B", "B", "B", "B", "B", "B", "B", "B", "B", "B", "B", "B", "B", "B", "Hf", "Hf", "Hf", "Hf", "Hf", "Hf", "Hf", "Hf", "B", "B", "B", "B", "B", "B", "B", "B", "B", "B", "B", "B", "B", "B", "B", "B", "Hf", "Hf", "Hf", "Hf", "Hf", "Hf", "Hf", "Hf", "B", "B", "B", "B", "B", "B", "B", "B", "B", "B", "B", "B", "B", "B", "B", "B", "Al", "Al", "Al", "Al", "Al", "Al", "Ni", "Ni", "Ni", "Ni", "Ni", "Ni", "Al", "Al", "Al", "Al", "Al", "Al", "Ni", "Ni", "Ni", "Ni", "Ni", "Ni", "Al", "Al", "Al", "Al", "Al", "Al", "Ni", "Ni", "Ni", "Ni", "Ni", "Ni", "Al", "Al", "Al", "Al", "Al", "Al", "Ni", "Ni", "Ni", "Ni", "Ni", "Ni"], "positions_angstrom": [[-10.94, 2.719, 14.068], [-9.397, 5.432, 13.998], [-7.852, 2.716, 14.141], [-6.267, 5.432, 14.019], [-4.692, 2.719, 14.02], [-3.107, 5.429, 14.142], [-1.562, 2.719, 13.998], [-12.546, 5.431, 14.066], [-10.967, 0.908, 12.358], [-9.392, 3.615, 12.357], [-7.829, 0.914, 12.359], [-6.27, 3.616, 12.363], [-4.691, 0.903, 12.363], [-3.133, 3.627, 12.36], [-1.57, 0.902, 12.358], [-12.523, 3.62, 12.358], [-9.392, 1.817, 12.356], [-7.829, 4.517, 12.361], [-6.27, 1.816, 12.363], [-4.692, 4.529, 12.362], [-3.134, 1.804, 12.362], [-1.57, 4.529, 12.357], [0.005, 1.811, 12.358], [-10.968, 4.524, 12.358], [-10.962, 2.716, 10.623], [-9.396, 0.002, 10.623], [-7.831, 2.716, 10.623], [-6.265, 0.003, 10.626], [-4.699, 2.715, 10.626], [-3.133, 0.003, 10.623], [-1.567, 2.715, 10.624], [-0.002, 0.003, 10.623], [-10.963, 0.904, 8.891], [-9.397, 3.617, 8.891], [-7.831, 0.904, 8.891], [-6.265, 3.617, 8.891], [-4.698, 0.904, 8.891], [-3.132, 3.617, 8.891], [-1.566, 0.904, 8.891], [0.0, 3.617, 8.891], [-9.397, 1.808, 8.891], [-7.831, 4.521, 8.891], [-6.265, 1.808, 8.891], [-4.698, 4.521, 8.891], [-3.132, 1.808, 8.891], [-1.566, 4.521, 8.891], [0.0, 1.808, 8.891], [-10.963, 4.521, 8.891], [-10.963, 2.713, 7.114], [-9.397, 0.0, 7.114], [-7.831, 2.713, 7.114], [-6.265, 0.0, 7.114], [-4.698, 2.713, 7.114], [-3.132, 0.0, 7.114], [-1.566, 2.713, 7.114], [0.0, 0.0, 7.114], [-10.962, 0.905, 5.5], [-9.396, 3.617, 5.5], [-7.83, 0.905, 5.5], [-6.264, 3.617, 5.5], [-4.698, 0.905, 5.5], [-3.132, 3.617, 5.5], [-1.566, 0.905, 5.5], [-12.529, 3.617, 5.5], [-9.398, 1.808, 5.5], [-7.832, 4.521, 5.5], [-6.265, 1.808, 5.5], [-4.699, 4.521, 5.5], [-3.133, 1.808, 5.5], [-1.567, 4.521, 5.5], [-0.001, 1.808, 5.5], [-10.964, 4.521, 5.5], [-9.617, 4.033, 16.461], [-5.469, 4.088, 16.47], [-13.856, 4.138, 16.459], [-9.616, 6.851, 16.46], [-5.472, 6.799, 16.469], [-13.856, 6.746, 16.461], [-11.595, 5.444, 16.461], [-7.597, 5.445, 16.369], [-3.464, 5.448, 16.696], [-11.878, 2.732, 16.467], [-7.476, 2.736, 16.69], [-3.346, 2.732, 16.367], [-11.738, 4.089, 18.536], [-7.564, 4.117, 18.582], [-3.381, 4.06, 18.581], [-11.737, 6.8, 18.536], [-7.564, 6.774, 18.579], [-3.382, 6.83, 18.583], [-9.657, 5.444, 18.531], [-5.466, 5.445, 18.562], [-13.83, 5.444, 18.561], [-9.646, 2.731, 18.56], [-5.481, 2.732, 18.563], [-13.819, 2.732, 18.531], [-9.646, 4.088, 20.621], [-5.47, 4.088, 20.621], [-13.823, 4.088, 20.621], [-9.646, 6.801, 20.621], [-5.47, 6.801, 20.621], [-13.823, 6.801, 20.621], [-11.735, 5.444, 20.621], [-7.558, 5.444, 20.621], [-3.382, 5.444, 20.621], [-11.735, 2.732, 20.621], [-7.558, 2.732, 20.621], [-3.382, 2.732, 20.621], [-11.735, 4.088, 22.641], [-7.558, 4.088, 22.641], [-3.382, 4.088, 22.641], [-11.735, 6.801, 22.641], [-7.558, 6.801, 22.641], [-3.382, 6.801, 22.641], [-9.646, 5.444, 22.641], [-5.47, 5.444, 22.641], [-13.823, 5.444, 22.641], [-9.646, 2.732, 22.641], [-5.47, 2.732, 22.641], [-13.823, 2.732, 22.641]]}, "structure_relaxed_by_DFT": {"cell_angstrom": [[0.0, 5.425, 0.0], [-12.529, 0.0, 0.0], [0.0, 0.0, 28.141]], "elements": ["Hf", "Hf", "Hf", "Hf", "Hf", "Hf", "Hf", "Hf", "B", "B", "B", "B", "B", "B", "B", "B", "B", "B", "B", "B", "B", "B", "B", "B", "Hf", "Hf", "Hf", "Hf", "Hf", "Hf", "Hf", "Hf", "B", "B", "B", "B", "B", "B", "B", "B", "B", "B", "B", "B", "B", "B", "B", "B", "Hf", "Hf", "Hf", "Hf", "Hf", "Hf", "Hf", "Hf", "B", "B", "B", "B", "B", "B", "B", "B", "B", "B", "B", "B", "B", "B", "B", "B", "Al", "Al", "Al", "Al", "Al", "Al", "Ni", "Ni", "Ni", "Ni", "Ni", "Ni", "Al", "Al", "Al", "Al", "Al", "Al", "Ni", "Ni", "Ni", "Ni", "Ni", "Ni", "Al", "Al", "Al", "Al", "Al", "Al", "Ni", "Ni", "Ni", "Ni", "Ni", "Ni", "Al", "Al", "Al", "Al", "Al", "Al", "Ni", "Ni", "Ni", "Ni", "Ni", "Ni"], "positions_angstrom": [[-10.956, 2.713, 14.072], [-9.393, 5.428, 14.011], [-7.86, 2.712, 14.119], [-6.285, 5.427, 14.052], [-4.679, 2.714, 14.051], [-3.106, 5.425, 14.123], [-1.571, 2.715, 14.012], [-12.536, 5.426, 14.07], [-10.966, 0.905, 12.369], [-9.398, 3.615, 12.369], [-7.83, 0.91, 12.374], [-6.266, 3.614, 12.381], [-4.698, 0.901, 12.382], [-3.134, 3.623, 12.375], [-1.566, 0.902, 12.37], [-12.527, 3.618, 12.369], [-9.398, 1.812, 12.369], [-7.83, 4.517, 12.375], [-6.266, 1.813, 12.381], [-4.698, 4.526, 12.382], [-3.134, 1.804, 12.375], [-1.566, 4.525, 12.369], [0.003, 1.809, 12.369], [-10.966, 4.522, 12.369], [-10.965, 2.713, 10.638], [-9.396, 0.0, 10.642], [-7.828, 2.713, 10.645], [-6.264, 0.0, 10.645], [-4.699, 2.713, 10.645], [-3.135, 0.001, 10.646], [-1.567, 2.713, 10.643], [0.001, 0.001, 10.638], [-10.963, 0.904, 8.891], [-9.397, 3.617, 8.891], [-7.831, 0.904, 8.891], [-6.265, 3.617, 8.891], [-4.698, 0.904, 8.891], [-3.132, 3.617, 8.891], [-1.566, 0.904, 8.891], [0.0, 3.617, 8.891], [-9.397, 1.808, 8.891], [-7.831, 4.521, 8.891], [-6.265, 1.808, 8.891], [-4.698, 4.521, 8.891], [-3.132, 1.808, 8.891], [-1.566, 4.521, 8.891], [0.0, 1.808, 8.891], [-10.963, 4.521, 8.891], [-10.963, 2.713, 7.114], [-9.397, 0.0, 7.114], [-7.831, 2.713, 7.114], [-6.265, 0.0, 7.114], [-4.698, 2.713, 7.114], [-3.132, 0.0, 7.114], [-1.566, 2.713, 7.114], [0.0, 0.0, 7.114], [-10.962, 0.905, 5.5], [-9.396, 3.617, 5.5], [-7.83, 0.905, 5.5], [-6.264, 3.617, 5.5], [-4.698, 0.905, 5.5], [-3.132, 3.617, 5.5], [-1.566, 0.905, 5.5], [-12.529, 3.617, 5.5], [-9.398, 1.808, 5.5], [-7.832, 4.521, 5.5], [-6.265, 1.808, 5.5], [-4.699, 4.521, 5.5], [-3.133, 1.808, 5.5], [-1.567, 4.521, 5.5], [-0.001, 1.808, 5.5], [-10.964, 4.521, 5.5], [-9.626, 4.033, 16.476], [-5.466, 4.084, 16.512], [-13.853, 4.13, 16.474], [-9.622, 6.843, 16.473], [-5.475, 6.794, 16.512], [-13.849, 6.746, 16.477], [-11.589, 5.441, 16.446], [-7.614, 5.439, 16.362], [-3.479, 5.445, 16.631], [-11.887, 2.729, 16.452], [-7.458, 2.732, 16.622], [-3.334, 2.726, 16.361], [-11.737, 4.085, 18.519], [-7.563, 4.106, 18.554], [-3.382, 4.064, 18.554], [-11.737, 6.797, 18.519], [-7.563, 6.778, 18.552], [-3.382, 6.82, 18.556], [-9.648, 5.441, 18.531], [-5.466, 5.441, 18.577], [-13.83, 5.441, 18.559], [-9.646, 2.728, 18.558], [-5.479, 2.728, 18.576], [-13.826, 2.728, 18.533], [-9.647, 4.085, 20.61], [-5.47, 4.085, 20.61], [-13.823, 4.085, 20.61], [-9.647, 6.798, 20.61], [-5.47, 6.798, 20.61], [-13.823, 6.798, 20.61], [-11.735, 5.442, 20.61], [-7.559, 5.442, 20.61], [-3.382, 5.442, 20.61], [-11.735, 2.729, 20.61], [-7.559, 2.729, 20.61], [-3.382, 2.729, 20.61], [-11.735, 4.085, 22.63], [-7.559, 4.085, 22.63], [-3.382, 4.085, 22.63], [-11.735, 6.798, 22.63], [-7.559, 6.798, 22.63], [-3.382, 6.798, 22.63], [-9.647, 5.442, 22.63], [-5.47, 5.442, 22.63], [-13.823, 5.442, 22.63], [-9.647, 2.729, 22.63], [-5.47, 2.729, 22.63], [-13.823, 2.729, 22.63]]}, "work_of_adhesion_is_capped": "The calculated work to part is larger than the metal's own work of cohesion, so the work of adhesion is the latter. The work to part is the interface's, and a margin of under about 0.1 J/m² doesn't settle which would break first.", "run_times": ["search of a film's placings with PET-MAD (120 atoms): 45 s on 16 vCPUs (Intel Xeon).", "r²SCAN+rVV10 relaxation of a slab, 5 runs (48 to 120 atoms): 45 to 224 s each on 16 vCPUs (AMD EPYC, Intel Xeon)."]}